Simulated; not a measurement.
{"material": "amorphous Ta₅₂Si₂₈Hf₂₀ oxide", "nominal_atomic_percent": {"Hf": 6.13, "O": 69.33, "Si": 8.59, "Ta": 15.95}, "how_its_cells_were_made": "The learned potential PET-MAD-S 1.6 cooled 6 melts of about 100 atoms (starting temperature 4200 to 4500 K) at 93 to 99 K/ps, with its pressure corrected to DFT's, to 45% of their starting temperature, and then to 300 K in a few ps. VASP, in r²SCAN+rVV10 without spin, then relaxed each glass's atoms and volume at 0 K. Springs kept the hot anions from pairing. So fast a quench leaves more disorder than a real glass has, and the composition may really crystallise or unmix.", "cells": 6, "density": {"method": "The volume that VASP's r²SCAN+rVV10 gave after the learned potential's quench.", "known_error": "It was 4% from the measured density (root mean square) in 45 oxide glasses and dense films.", "g_per_cm3": 6.38}, "thermal_conductivity": {"method": "Calculated by the harmonic theory of Allen and Feldman, in r²SCAN+rVV10 without spin, by our plane-wave PAW DFT code. That relaxed each cell's atoms again at its volume, to 0.003 eV/Å, and found its force constants by perturbation theory, at 500 eV and Γ. They were interpolated to 4×4×4 wavevectors, with the long-ranged forces of the Born charges. A mode's diffusivity sums its couplings to the others by the heat flux, and we gave that sum's delta function a Gaussian's standard deviation of 1.2 meV, which is four spacings of the lower half of the modes. The modes have Bose–Einstein statistics, and the structure is frozen at every temperature. Anharmonicity, the long free paths of sound waves, any electrons' heat and a film's interfaces are left out.", "known_error": "It usually reads low, and it failed its check on films. For about 55 bulk oxide glasses at room temperature, it gave a median 0.8 of the measured value, and 0.65 to 1.1 for eight in ten. About a quarter of those were measured as diffusivities, which we multiplied by our own heat capacities. For 19 oxide and nitride films the median was 0.8 too, but that range was 0.5 to 1.6, and it predicted the changes between one laboratory's films no better than assuming none. In–Zn and In–Ga–Zn oxides read 0.45 to 0.75, and no oxide of Hf or Zr could be checked. Other temperatures are nearly unchecked, and the cold values can be much lower still, as Si₃N₄'s was at 100 K.", "numerical_tests": "In tests on three to fourteen oxide cells each, other k-points, a higher cutoff or HSE06 moved the value at 300 K by under 2%. Twice the atoms moved Al₂O₃'s by 2%, and SiO₂'s by −1 ± 8%. VASP's force constants, with our own sum, agreed within 3% in two cells.", "cautions": ["Some of these results are doubtful; see the notes after them."], "at_300_k_w_per_m_k": 0.618, "its_standard_error_over_the_cells": 0.004, "by_cell_at_300_k_w_per_m_k": {"1": 0.61, "2": 0.62, "3": 0.63, "4": 0.623, "5": 0.618, "6": 0.607}, "thermal_diffusivity_at_300_k_mm2_per_s": 0.295, "by_temperature_w_per_m_k": {"100 K": 0.335, "150 K": 0.44, "200 K": 0.516, "250 K": 0.574, "300 K": 0.618, "400 K": 0.68, "500 K": 0.718, "600 K": 0.743}, "notes_on_the_results": {"cautions": ["In cell 2, some interpolated modes away from Γ are imaginary, and are left out."]}}, "minimum_thermal_conductivity": {"method": "Cahill and Pohl's formula, for comparison, with the speeds of sound from Voigt's averages of VASP's r²SCAN+rVV10 elastic constants. For those a learned potential proposed how the ions follow a strain.", "known_error": "For about 75 oxides and nitrides, the value at 300 K was a median 1.0 times the measured one, and 0.7 to 1.6 for eight in ten. Such cells' Young's moduli average about a fifth under the measured ones, so the speeds are probably a tenth low.", "longitudinal_and_transverse_speeds_km_per_s": [4.12, 2.31], "at_300_k_w_per_m_k": 0.78, "at_high_temperature_w_per_m_k": 0.84}, "thermodynamics": {"method": "Our harmonic sums over the same r²SCAN+rVV10 modes of our DFT code, at constant volume.", "known_error": "They weren't checked against measurements. They leave out anharmonicity, expansion, the glass transition and the configurational entropy.", "heat_capacity_j_per_g_k": {"100 K": 0.139, "150 K": 0.204, "200 K": 0.256, "250 K": 0.297, "300 K": 0.328, "400 K": 0.372, "500 K": 0.4, "600 K": 0.418}, "vibrational_entropy_at_300_k_j_per_k_and_mole_of_atoms": 18.9, "zero_point_energy_mev_per_atom": 79.6}, "vibrations": {"method": "Our sums over the same harmonic r²SCAN+rVV10 modes and Allen–Feldman diffusivities of our DFT code, with the cells pooled. A participation ratio is 1 where all atoms share a mode's energy equally.", "known_error": "They weren't checked against measurements. In four cells of various glasses, VASP's wavenumbers agreed within about 5 cm⁻¹ (root mean square). So small a cell describes the lowest band poorly, and overstates a localised mode's participation ratio.", "columns": ["per cent of the modes", "their mean diffusivity in mm²/s", "per cent of the conductivity at 300 K", "their mean participation ratio at Γ", "per cent of the infrared intensity at Γ, by the Born charges of every cell"], "by_wavenumber_per_cm": {"0 to 100": [10.1, 0.547, 26.5, 0.24, 0.5], "100 to 200": [16.5, 0.334, 25.5, 0.34, 2.6], "200 to 300": [14.7, 0.267, 16.9, 0.37, 8.7], "300 to 400": [13.5, 0.241, 12.5, 0.35, 10.9], "400 to 500": [11.0, 0.171, 6.3, 0.25, 8.9], "500 to 600": [8.0, 0.135, 3.0, 0.18, 11.4], "600 to 700": [6.8, 0.193, 3.0, 0.15, 15.1], "700 to 800": [4.8, 0.302, 2.6, 0.18, 13.9], "800 to 900": [5.0, 0.266, 1.9, 0.17, 10.2], "900 to 1000": [4.3, 0.227, 1.1, 0.15, 8.5], "1000 to 1100": [4.0, 0.2, 0.7, 0.1, 7.1], "1100 to 1200": [1.3, 0.146, 0.1, 0.06, 2.1], "1200 to 1300": [0.1, 0.034, 0.0, 0.02, 0.1]}}, "dielectric_response": {"method": "Perturbation theory in r²SCAN+rVV10 by our DFT code, on a shifted 2×2×2 mesh, with the ions' part from the harmonic modes at Γ. One soft mode can dominate that part in a cell, so these are medians over every cell.", "known_error": "These weren't themselves checked against measurements. In 356 oxide cells both constants were a median 2% above those of a method in VASP, whose static constant erred by about 25% against measured oxides. That one was 1.6 to 1.8 times too high for five of nine films with much La or Zr, and only 0.4 to 0.6 of the four highest measured constants, those of Nb₂O₅, SrTa₂O₆, LaLuO₃ and a bismuth borate.", "electronic_dielectric_constant": 3.6, "static_dielectric_constant": 13.0, "mean_born_charges_e": {"Hf": 5.06, "O": -2.22, "Si": 3.83, "Ta": 5.69}}, "run_times": ["r²SCAN+rVV10 relaxation, perturbation theory with a field and Allen–Feldman sums in our DFT code, 6 runs (98 to 101 atoms): 516 to 732 s each on 16 vCPUs (AMD EPYC)."]}